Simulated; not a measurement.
{"formula": "BaCa2Al2Ge2", "space_group": "Immm", "property": "optical response and colour of a metal", "method": {"name": "r²SCAN", "program": "dft", "known_error": "In our tests on 21 metals, its reflectance near 633 nm missed the measured one by 4 percentage points in the median, but by 19 to 28 in copper, TiN and AuAl₂, and in an earlier test by 38 in VN."}, "notes": ["The spectrum is that of independent particles, without local fields or spin–orbit coupling. The free electrons' damping isn't calculated, but taken as 0.1 eV. The transitions between bands are smeared by 0.1 eV, and their lifetimes, which would smooth peaks and dips, are left out.", "A reflectance is a flat surface's at normal incidence, and the colour is that of its mirror reflection in daylight. They and ε are means over polarisations. The film is free-standing and has that mean ε, and the sunlight is AM1.5G. The sphere is far smaller than the wavelength, and a value for a range is a mean over photon energy.", "The lowest plasmon is taken as the first energy at which ε₁ rises through zero with an ε₂ under 2, or under 5 if that zero is sharp. The strongest peak of energy loss can lie far higher."], "values": {"unscreened_plasma_energy_of_free_electrons_eV": 2.47, "least_unscreened_plasma_energy_over_polarisations_eV": 0.88, "polarisation_of_plasmon_and_onset": "along a", "lowest_plasmon_eV": 0.76, "interband_onset_eV": null, "width_of_clear_window_above_plasmon_eV": 0.0, "reflectance_percent": {"450 nm": 42, "550 nm": 41, "633 nm": 39, "650 nm": 39}, "permittivity_at_633_nm": {"ε1": 11, "ε2": 12}, "interband_ε2": {"0.5 eV": 2.3, "0.75 eV": 5.4, "1 eV": 8.0, "1.25 eV": 11, "1.5 eV": 9.5, "2 eV": 12, "3 eV": 14, "5 eV": 5.8}, "colour_CIELAB": {"L*": 70, "a*": -2, "b*": -2, "C*": 3}, "sunlight_absorbed_by_an_opaque_piece_percent": 59, "daylight_through_a_10_nm_film_percent": 29, "width_of_hyperbolic_range_eV": 0.38, "absorption_of_a_small_sphere_in_water_um2_per_um3": {"400 to 700 nm": 11, "700 to 1350 nm": 4.7}, "mean_interband_ε2_from_800_to_2500_nm": 7.6}, "structure": {"cell": {"a": 4.223, "b": 4.84, "c": 18.661}, "sites": [["Ba", "2a", 0, 0, 0], ["Ca", "4j", 0.5, 0, 0.1875], ["Al", "4i", 0, 0, 0.4285], ["Ge", "4j", 0.5, 0, 0.3522]], "relaxed_in": "r²SCAN", "starting_structure": "a calculated one from the Open Quantum Materials Database"}, "ground_state": {"method": "r²SCAN", "program": "dft", "energy_above_hull_meV_per_atom": 11, "magnetic_order": "none"}, "notes_on_the_results": {"notes": ["The free electrons' plasma energy is 2.47 eV (3.4 along a, 2.5 along b and 0.9 along c). The plasmon is given for light polarised along a, where the crystal conducts best. With the transitions between bands, the lowest plasmon lies at 0.76 eV, where that polarisation's ε₁ rises through zero and ε₂, with the free electrons' part, is 4.0. With such a loss a zero counts only if its width is under a fifth of its energy, and this one's width is 0.14 eV, which depends on the assumed damping. By axis, the lowest plasmons are: 0.76 eV along a, none under 8 eV (a zero at 0.58 eV is too damped) along b and none under 8 eV (a zero at 0.15 eV is too damped) along c.", "Up to 8 eV, the mean ε₂ of the transitions between bands has a local peak of 15 at 2.4 eV. For light polarised along a, the ε₂ of the transitions between bands is already over 1 at 0.3 eV, the lowest energy that is looked at, so no onset is given. But it falls under 1 higher up. Counting only energies below 5 eV, it stays there longest from 0.32 eV, and that stretch ends at 0.67 eV. It is over 1 at the plasmon, so no clear window, in which it would stay under 1, opens there.", "At 633 nm, by axis, ε is 13 + 14i along a, 5.1 + 7.9i along b and 14 + 13i along c. Depending on the polarisation, it reflects 43% along a, 32% along b and 42% along c, a contrast of 11 points.", "Between 0.5 and 5 eV, a small sphere of it in water absorbs with its most prominent peak at 0.71 eV, where its cross-section for each volume is 7.2 μm² per μm³ and ε is −2.9 + 4.3i for the polarisation that absorbs most. By 5 eV that cross-section has risen further, to 92. The sphere's plasmon needs ε₁ near −3.5 and a small ε₂.", "From 0.3 eV, the lowest energy that is looked at, to 0.68 eV the crystal is hyperbolic: ε₁ is negative for one polarisation and positive for another, and in both larger in size than ε₂. The loss matters least at 0.49 eV, where ε is −28 + 9.7i along a, −8.7 + 5.7i along b and 18 + 6.5i along c. Its upper end is set by the negative ε₁, and just beyond it ε is −4.3 + 4.5i along a."]}, "run_times": {"this_property": ["r²SCAN single point with independent-particle optics (7 atoms, 320 k-points, 160-point k-mesh for the optics, 101 bands, k·p interpolation between the k-points): 74 s on 4 vCPUs (AMD EPYC)."]}}